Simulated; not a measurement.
{"formula": "SiO2", "space_group": "I-42d", "property": "band gap", "method": {"name": "HSE06, without phonons or spin–orbit coupling, but for the values that name the coupling", "program": "dft"}, "notes": ["The remaining notes are on the crystal's structure and ground state.", "A real form can lie above another if it is made at high pressure or temperature. DFT can also misrank two forms, as r²SCAN puts rutile above anatase, and hcp Co above bcc."], "caution": "The crystal's structure or ground state is in some doubt; see the notes after the results.", "values": {"band_gap_eV": 7.71, "gap_type": "direct", "valence_top_at": "Γ", "conduction_bottom_at": "Γ", "least_direct_gap_eV": 7.71, "band_gap_with_spin_orbit_eV": 7.71}, "measured": ["Measured on SiO2 (quartz, P3121): band gap 9.0 eV (approximate).", "Measured on SiO2 (phase not stated): band gap 9.0 eV (indirect).", "Measured on SiO2 (P3221): optical gap 9.65 eV (low-loss EELS onset).", "Measured on SiO2 (P42/mnm): optical gap 8.75 eV (single crystal, 290 K, optical absorption threshold)."], "structure": {"cell": {"a": 4.949, "c": 7.313}, "sites": [["Si", "4a", 0, 0, 0], ["O", "8d", 0.0977, 0.25, 0.125]], "relaxed_in": "r²SCAN", "starting_structure": "a calculated one from the Materials Project"}, "ground_state": {"method": "r²SCAN", "program": "dft", "energy_above_hull_meV_per_atom": 6, "band_gap_eV": 6.55, "magnetic_order": "none"}, "notes_on_the_results": {"notes": ["Spin–orbit coupling doesn't change the gap in r²SCAN on this structure, and so is taken not to change HSE06's.", "The remaining notes are on the crystal's structure and ground state.", "The crystal lies 6 meV per atom above another structure of this formula, a measured one (COD 9005017) in space group P3_221."], "on_the_method": {"known_error": "In our tests on 19 crystals other than halides to which it gave over 6 eV, HSE06 missed the measured gap, mostly an edge of absorption, by 0.65 eV on average, and was usually too narrow."}}, "run_times": {"this_property": ["HSE06 single point (6 atoms, 75 k-points): 4 s on 16 vCPUs (AMD EPYC).", "r²SCAN+SOC single point with band energies (6 atoms, 5×5×5 k-mesh, with a search for the band edges): 6 s on 16 vCPUs (AMD EPYC).", "Together these used 2.7 vCPU-minutes.", "Of these, the runs added for a study of the band edges with spin–orbit coupling used 96 vCPU-seconds."]}}